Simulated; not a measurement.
{"formula": "Sn6SiO8", "space_group": "P6_3mc", "property": "a calculation that gave no result", "of": {"calculation": "a search for hops corrected by DFT", "settings": {"ion": "Sn", "by": "interstitial", "directions": 1}}, "method": {"name": "a search for hops corrected by DFT, for the crystal as relaxed in r²SCAN", "program": "UPET 0.3.1, and the DFT code"}, "notes": ["The remaining notes are on the crystal's structure and ground state.", "The gap in r²SCAN is typically 20 to 30% too narrow, by our tests."], "structure": {"cell": {"a": 7.321, "c": 11.847}, "sites": [["Sn", "6c", 0.1723, 0.8277, 0], ["Sn", "6c", 0.4941, 0.5059, 0.2425], ["Si", "2b", "1/3", "2/3", 0.499], ["O", "2b", "1/3", "2/3", 0.3601], ["O", "2b", "1/3", "2/3", 0.9781], ["O", "6c", 0.1933, 0.8067, 0.1744], ["O", "6c", 0.4559, 0.5441, 0.546]], "relaxed_in": "r²SCAN", "starting_structure": "a measured one from the Crystallography Open Database"}, "ground_state": {"method": "r²SCAN", "program": "dft", "energy_above_hull_meV_per_atom": 45, "magnetic_order": "none"}, "notes_on_the_results": {"notes": ["No barrier is given for interstitial Sn, since one candidate hop's saddle wasn't reached or wasn't sought, and the learned potential's rough energy halfway along it, 0.20 eV in this supercell, leaves open that this hop gives a lower path, once 0.53 eV is allowed for that energy's error. The search ran in the learned potential PET-MAD, in a supercell of 90 atoms that repeats every 11.8 Å, with the crystal's lattice held. The interstitial is made by adding Sn²⁺, against a uniform background charge. In PET-MAD the perfect supercell is slightly unstable: relaxed from small random shifts, its atoms end up to 0.28 Å from their sites, and its energy falls by 5.2 meV per atom, or 0.47 eV in all. The hops are those of the distorted supercell, with one of each kind standing for the rest. As the potential relaxes it in this supercell, without DFT, the interstitial can rest in several forms. Form A is at (0.00, 0.00, 0.34), with 3 O at 3.15 Å and 3 Sn at 3.01 Å. Form B, which is 0.96 eV higher, is at (0.00, 0.00, 0.22), with 3 O at 2.47 Å and 9 Sn at 3.41 to 3.81 Å. Form C, which is 1.54 eV higher, is at (0.23, 0.05, 0.14), with 2 O at 2.04 to 2.34 Å, 2 more O at 2.96 Å and 4 Sn at 3.00 to 3.24 Å. Form D, which is 1.61 eV higher, is a pair of Sn atoms 3.01 Å apart that share one Sn1 site. Form E, which is 1.63 eV higher, is a pair of Sn atoms 2.87 Å apart that share one Sn2 site. Form F is 2.31 eV higher. In r²SCAN, form A is the lowest, and form B is 0.14 eV higher, form C is 1.36 eV higher and form D is 1.41 eV higher. As DFT relaxed form B, an atom moved 0.8 Å, so its energy may be another form's. Energies are counted from the interstitial's lowest form, and the potential's values, in the same supercell, are in brackets. Those values, all of the potential's other figures below and the lengths of the hops come from structures that the potential relaxed and DFT didn't. The interstitial's hops calculated in r²SCAN are one from form C to form D, in which 2 atoms move together, by 3.50 and 2.10 Å, with its saddle at 1.39 eV (1.59); one from form C to form D, of 1.00 Å along ⟨101⟩, at 1.49 eV (1.63). The potential's own energies, on structures that it relaxed and DFT didn't, give 1.63 eV in this supercell. Taken as they stand, DFT's give a path along c at 1.49 eV. That figure fails a check, so it may be far off, and doesn't count as a value. The potential's own figures are also in doubt, since the interstitial's forms shift against each other by 0.97 eV between supercells of 90 and 270 atoms. Within one search, any second potential only recalculates the energies, with no atom moved, and its figures aren't given here."]}, "run_times": {"this_calculation": ["The learned potential PET-MAD, relaxations and nudged elastic bands for an interstitial's hops, then single points of the smaller cell in PET-OMat (91 atoms, at least 15 paths, minima and saddles relaxed again with 271 atoms): 4.3 h on 16 vCPUs (AMD EPYC).", "The learned potential PET-MAD, finite-difference Hessian to precondition DFT's steps, 6 runs (91 atoms): 1.7 to 2.0 min each on 4 vCPUs (AMD EPYC), summing to 11 min.", "r²SCAN single point, 9 runs (91 atoms, 1 k-point, charged cell): 42 to 57 s each on 4 vCPUs (AMD EPYC), summing to 7.0 min.", "r²SCAN single point, 13 runs (91 atoms, 1 k-point, charged cell): 37 to 42 s each on 4 vCPUs (AMD EPYC), summing to 8.7 min.", "Together these used 70 vCPU-hours."]}}